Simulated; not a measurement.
{"formula": "Ba3SiS5", "space_group": "Pnma", "property": "spin–orbit splittings at the band edges", "method": {"name": "r²SCAN with spin–orbit coupling", "program": "dft", "known_error": "In our tests on 11 semiconductors with no atom heavier than tellurium, r²SCAN's split-off energies were typically 5% under the measured ones (in Carrier and Wei, arXiv:cond-mat/0403409), while its gaps are usually too narrow, and its spin splittings have had only one test against measurement (Sakano et al., arXiv:1205.3005)."}, "notes": ["The bands, and so the gap, were made self-consistent with spin–orbit coupling, with no atom moved.", "The crystal has an inversion, which with time reversal keeps every level twofold, so no band's spins are split.", "The remaining notes are on the crystal's structure and ground state.", "The gap in r²SCAN+rVV10 is typically 20 to 30% too narrow, by our tests."], "values": {"r²SCAN_gap_without_the_coupling_eV": 3.26, "r²SCAN_gap_with_the_coupling_eV": 3.24, "valence_top_at": "Γ", "conduction_bottom_at": "Γ", "valence_spin_splitting_meV": 0, "valence_spin_splitting_coefficient_α_eV_Å": 0, "conduction_spin_splitting_meV": 0, "conduction_spin_splitting_coefficient_α_eV_Å": 0}, "structure": {"cell": {"a": 11.941, "b": 9.478, "c": 8.545}, "sites": [["Ba", "4c", 0.0225, 0.25, 0.1128], ["Ba", "8d", 0.1815, 0.0193, 0.5763], ["Si", "4c", 0.4024, 0.25, 0.8062], ["S", "4c", 0.2266, 0.25, 0.8497], ["S", "4c", 0.2664, 0.25, 0.3178], ["S", "4c", 0.4946, 0.25, 0.0161], ["S", "8d", 0.0554, 0.5644, 0.1851]], "relaxed_in": "r²SCAN+rVV10", "starting_structure": "a measured one from the Crystallography Open Database"}, "ground_state": {"method": "r²SCAN+rVV10", "program": "dft", "energy_above_hull_meV_per_atom": 0, "magnetic_order": "none"}, "notes_on_the_results": {"notes": ["Without the coupling, neither edge is a threefold level that lies clear of the other bands, so no split-off energy is given."]}, "run_times": {"this_property": ["r²SCAN single point (36 atoms, 12 k-points): 18 s on 4 vCPUs (AMD EPYC).", "r²SCAN single point (36 atoms, 54 k-points): 14 s on 16 vCPUs (AMD EPYC).", "r²SCAN single point with band energies, 2 runs (36 atoms, 12 k-points): 11 s (bands at 4 k-points) and 34 s (bands at 47 k-points) on 16 vCPUs (AMD EPYC).", "r²SCAN+SOC single point with band energies (36 atoms, 12 k-points, with a search for the band edges over many further k-points): 85 s on 16 vCPUs (AMD EPYC).", "Together these used 40 vCPU-minutes."]}}